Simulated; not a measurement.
{"property": "binding of a point defect to a dislocation", "host": "GaP", "host_structure": "zinc-blende", "dislocation": "Lomer edge dislocation", "burgers_vector": "1/2⟨110⟩, 3.86 Å long", "line": "⟨110⟩", "glide_plane": "{001}", "core": "Ga core", "form": "5/7 ring (rings as seen along the line)", "defect": "In in place of Ga", "series": ["Substitutes for Ga, and its vacancy, at the Lomer edge dislocation (Ga core) in GaP, by defect", "In in place of Ga at the dislocations of GaP, by dislocation"], "definition": "The defect's energy in the perfect crystal less that at its best place found at the core, each over the same cell without it, so that a positive value means attraction. The defect is defined by the atoms added and removed, and may take any shape. The main value has the Fermi level at the middle of each method's own gap, and on each side the charge that HSE06 makes stable there, among those found. The cores' own bands keep their filling.", "cell": "A periodic cell of 560 atoms, 15.4 Å long along the line, has two straight dislocations of opposite sign. Each lies 19 Å from the nearest other, and the cell was strained to cancel its mean stress, except along the line. The two cores are chemically unlike, and can carry opposite charges, which shifts each one's electrostatic potential. One dislocation takes the defect.", "method": "Plane-wave PAW DFT in our DFT code, at 0 K, with no vibrations or spin–orbit coupling. Every run has a cutoff of 330 eV (the middle of its fade, and below the program's default for many elements) and Gaussian smearing of 0.01 eV. r²SCAN relaxed the structures, at its own lattice. The values in HSE06 and a dielectric-dependent r²SCAN hybrid (10.7% exact exchange, which is 1/ε∞ in r²SCAN) are single points on those. Each supercell's energy follows our DFT code's search for lower electronic states, magnetic ones included. The reference is a perfect supercell of 576 atoms with the same length along the line. Forces are under 0.02 eV/Å, at the k-point (¼, ¼, ¼). Charged cells have Kumagai and Oba's correction, with r²SCAN's static permittivity (a mean of 11.4), and the two cells are aligned by the potential at the atoms farthest from the cores. A charge counts only where our own test finds its carriers bound to the defect, and not spread through the cell or along a core. A carrier that only a hybrid's own relaxation would trap is missed.", "search": "At the core the learned potential PET-MAD made 54 relaxations, from unlike sites and from random leaps. At each charge of the main search another learned potential relaxed 32 starts. DFT relaxed 19 structures: the lowest of those and some sites picked for their strain or bonding, and at other charges its own lowest and some with a bond opened. The perfect crystal was searched likewise, with 3 in DFT.", "known_errors": "This kind of calculation missed its small check against measurements. In Si, r²SCAN binds neutral O 44% and neutral B 90% more strongly than measured, and neutral Au 53% more weakly, though measurements average over sites. A weaker check of sites, mostly against images of nitride alloys, passed with 9 of 10: in eight cases in GaN, AlN and diamond (four from one experiment) r²SCAN puts the solute on the observed side of the core, as its size alone would, and in GaN it picks the dislocation that gathers more Al, but not the one that gathers more Mg. Binding energies in other hosts, and the charge levels, are unchecked. In 15 repeats, a cell with 1.8 times the atoms changed r²SCAN's binding by 0.025 eV (3%) on average, and by up to 0.08 eV (20%) for a charged dopant in GaAs. In 5, a longer line changed it by 0.016 eV (1%) on average. In 29 random cases, two searches from different seeds, one twice as wide and neither with exchanges of atoms, gave main values within 0.05 eV in 25. For a vacancy and an interstitial in SiC they differed by 0.6 and 0.7 eV (19 and 66%). In 6 cases the energy at some charge differed by over 0.1 eV, so the other charges and the levels are less sure. On 67 bindings in 14 semiconductors, r²SCAN in VASP differed by 0.024 eV (2%) on average, and at most by 0.18 eV (43%), for Cu in InP. That leaves out five in which VASP ended in another spin state, and those in which it gave no value. In 58 tests of r²SCAN, PBEsol and RPBE on small cells, these settings gave forces within 0.5% of those at 600 eV with the default cores.", "doubts": ["Some of these results are doubtful; see the notes after them."], "charge": {"at_the_core": 0, "in_the_perfect_crystal": 0}, "binding_energy_eV": {"r²SCAN": 0.53, "HSE06": 0.51, "dielectric-dependent r²SCAN hybrid": 0.53}, "agreement": "All find attraction. They span 0.02 eV, or 4% of their mean size.", "by_charge": {"+2": {"r²SCAN at the core": "4 P at 2.52–2.66 Å, 0.0 μB, but not stable while the clean core is neutral, so the core itself may hold these carriers", "r²SCAN in the perfect crystal": "leaves holes in a band"}, "+1": {"r²SCAN at the core": "4 P at 2.53–2.67 Å, 1.0 μB, but not stable while the clean core is neutral, so the core itself may hold these carriers", "r²SCAN in the perfect crystal": "not calculated"}, "0": {"r²SCAN at the core": "4 P at 2.57–2.62 Å, 0.0 μB", "r²SCAN in the perfect crystal": "4 P at 2.50 Å, 0.0 μB", "binding_eV": {"r²SCAN": 0.53, "HSE06": 0.51}}, "−2": {"r²SCAN at the core": "leaves electrons in a band", "r²SCAN in the perfect crystal": "leaves electrons in a band"}}, "charge_levels": {"about": "Transitions between the charges that count, in eV above the perfect crystal's valence edge, so with no shallow, hydrogen-like ones. HSE06 has only the charges that r²SCAN makes stable in or near its gap, at the core or in the crystal. The core's are given only within the window in which the clean core stays neutral, as judged by the clean array's bands and by opening a bond to trap two carriers.", "r²SCAN": {"crystal's_gap": 1.85, "in_the_perfect_crystal": "none found", "window": [0.34, 1.14], "at_the_core": "none found", "binding_eV_with_the_Fermi_level_at_the_window's_ends": [0.53, 0.53]}, "HSE06": {"crystal's_gap": 2.23, "in_the_perfect_crystal": "none found", "window": [0.5, 1.59], "at_the_core": "none found", "binding_eV_with_the_Fermi_level_at_the_window's_ends": [0.51, 0.51]}}, "by_place": {"about": "r²SCAN's binding at each unlike place that it relaxed, with the charge 0 there and in the perfect crystal. ", "columns": ["x from the core's middle (Å)", "y", "the clean site's volume (% over the crystal's)", "nearest atoms", "binding (eV)"], "rows": [[0.0, 3.9, 11.0, "4 P at 2.57–2.62 Å", 0.53], [2.2, 1.3, 10.5, "4 P at 2.53–2.68 Å", 0.42], [-4.8, -1.3, 1.1, "4 P at 2.50–2.58 Å", 0.19], [-9.7, 7.0, 0.0, "4 P at 2.48–2.52 Å", 0.0, "between the dislocations"], [1.2, -1.6, 3.7, "3 P + 1 Ga at 2.47–2.53 Å", -0.15], [0.0, -4.5, -10.6, "4 P at 2.44–2.46 Å", -0.55]]}, "structures_in_r²SCAN": {"about": "Of the main states. Atoms are given in Å from the guest, with z along the line, and at the core y normal to {001}. The crystal's nearest neighbours are 2.36 Å apart. A Löwdin charge depends on its basis, and suits only a comparison of the two places.", "clean_core": {"period_ang": 3.86, "in_7.71_ang_of_line": {"rings_of_3_4_5_or_7_atoms": {"5": 4, "7": 4}, "atoms_without_their_four_usual_neighbours": {"Ga bonded to 1 Ga and 3 P": 4}}, "shortest_and_longest_bonds_ang": {"Ga–P": [2.27, 2.62], "Ga–Ga": [2.42, 2.42]}, "least_and_greatest_bond_angle_deg": [99, 133]}, "at_the_core": {"ang_from_the_core's_middle": 3.9, "side": "away from the extra half-plane (stretched)", "clean_site's_Voronoi_volume_percent_over_the_crystal's": 11.0, "clean_site's_neighbours": {"P": 4}, "electron's_potential_energy_at_the_clean_site_over_the_far_atoms'_eV": 0.03, "nearest_atoms": "4 P at 2.57–2.62 Å", "ang_off_its_site": 0.01, "host_atoms_that_moved_over_0.3_bonds": 0, "Lowdin_charge_e": 0.32, "moment_added_to_the_cell_muB": 0.0, "atoms": ["In 0.00 0.00 0.00", "P 0.00 -1.56 2.04", "P 0.00 -1.56 -2.04", "P -2.06 1.61 0.00", "P 2.06 1.61 0.00", "Ga 0.00 0.00 3.88", "Ga 0.00 0.00 -3.88", "Ga -2.36 -2.63 -1.95", "Ga 2.36 -2.63 1.95", "Ga -2.36 -2.63 1.95", "Ga 2.36 -2.63 -1.95", "Ga 1.96 3.01 1.94", "Ga -1.96 3.01 1.94", "Ga -1.96 3.01 -1.94", "Ga 1.96 3.01 -1.94", "Ga -4.09 0.28 0.00", "Ga 4.09 0.28 0.00"]}, "in_the_perfect_crystal": {"nearest_atoms": "4 P at 2.50 Å", "ang_off_its_site": 0.0, "host_atoms_that_moved_over_0.3_bonds": 0, "Lowdin_charge_e": 0.32, "moment_added_to_the_cell_muB": 0.0, "relaxation_volume_from_the_cell's_pressure_ang3": 10.0, "atoms": ["In 0.00 0.00 0.00", "P 1.18 -0.84 -2.04", "P 1.18 -0.84 2.04", "P 0.00 2.50 0.00", "P -2.36 -0.84 0.00", "Ga 0.00 0.00 -3.89", "Ga 0.00 0.00 3.89", "Ga 2.25 3.18 0.00", "Ga -1.12 3.18 1.95", "Ga -3.38 0.00 1.95", "Ga -3.38 0.00 -1.95", "Ga -2.25 -3.18 0.00", "Ga -1.12 3.18 -1.95", "Ga 3.37 0.00 -1.95", "Ga 3.37 0.00 1.95", "Ga 1.13 -3.18 -1.95", "Ga 1.13 -3.18 1.95"]}}, "notes_on_the_results": {"doubts": ["So whatever happens over about 5 Å from a core may owe more to the cell than to a lone dislocation."]}, "run_times": ["r²SCAN relaxation of the host alone in the dipole's cell, with a search for lower electronic states, in our DFT code (560 atoms): 37 s on one H200.", "a search of a defect's sites and shapes, with the learned potential PET-MAD, 2 runs (560 to 576 atoms): 252 to 274 s each on 16 vCPUs (Intel Xeon).", "r²SCAN relaxation of the defect in the dipole's cell, with a search for lower electronic states, in our DFT code, 19 runs (560 atoms): 39 to 85 s each on one H100.", "relaxations with a learned potential, and not DFT, 7 runs (560 to 576 atoms): 4 to 7 s each on one shared H100.", "r²SCAN relaxation of the host after the guest has left, in the dipole's cell, with a search for lower electronic states, in our DFT code (560 atoms): 57 s on one H100.", "HSE06 single point of the defect in the dipole's cell, with a search for lower electronic states, in our DFT code, 2 runs (560 atoms): 83 to 84 s each on one H100.", "HSE06 single point of the host alone in the dipole's cell, with a search for lower electronic states, in our DFT code (560 atoms): 84 s on one H200.", "r²SCAN relaxation of carriers that the clean core traps, in the dipole's cell, with a search for lower electronic states, in our DFT code (560 atoms): 41 s on one H200.", "HSE06 single point of carriers that the clean core traps, in the dipole's cell, with a search for lower electronic states, in our DFT code (560 atoms): 81 s on one H100.", "r²SCAN relaxation of carriers that the clean core traps, in the dipole's cell, with a search for lower electronic states, in our DFT code (560 atoms): 63 s on one H100.", "dielectric-dependent r²SCAN hybrid single point of the defect in the dipole's cell, with a search for lower electronic states, in our DFT code (560 atoms): 109 s on one H100.", "dielectric-dependent r²SCAN hybrid single point of the host alone in the dipole's cell, with a search for lower electronic states, in our DFT code (560 atoms): 104 s on one H200.", "r²SCAN relaxation of the host alone in the perfect supercell, with a search for lower electronic states, in our DFT code (576 atoms): 35 s on one H200.", "r²SCAN relaxation of the defect in the perfect supercell, with a search for lower electronic states, in our DFT code, 3 runs (576 atoms): 41 to 51 s each on one H100.", "HSE06 single point of the defect in the perfect supercell, with a search for lower electronic states, in our DFT code (576 atoms): 90 s on one H100.", "HSE06 single point of the host alone in the perfect supercell, with a search for lower electronic states, in our DFT code (576 atoms): 79 s on one H200.", "dielectric-dependent r²SCAN hybrid single point of the defect in the perfect supercell, with a search for lower electronic states, in our DFT code (576 atoms): 122 s on one H100.", "dielectric-dependent r²SCAN hybrid single point of the host alone in the perfect supercell, with a search for lower electronic states, in our DFT code (576 atoms): 112 s on one H200."]}